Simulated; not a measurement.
{"series": "Ions by the loss of Cl from M(SiH3)Cl, in the gas", "what_changes": "the central atom, M", "about": "These values are gathered from the members' own records, and the series may have further members that aren't given here. A pair of members is compared in the methods that have both. The methods disagree on it if two put it in opposite orders, each by more than any stated margin, and it's otherwise too close to tell if one is within that margin. Signs are counted likewise. A percentage is null where the mean size is within the margin. Agreement between methods doesn't show that they're right.", "quantities": [{"quantity": "the threshold at 0 K of dissociative attachment, with the electron on what is lost, in eV", "methods_and_checks": ["A threshold is the least energy that an electron has to bring for the parts at rest, with no barrier or resonance calculated, and a negative one means that the step gives out energy. Single points in PySCF, in a triple-zeta basis with diffuse functions (quadruple zeta for CCSD(T)), on ωB97X-D3(BJ) structures, with a shared spin–orbit shift and, unless the value is vertical, zero-point energy. A member may never have been made. Each ion has the lowest form that any start reached. Other isomers weren't searched for, and may lie lower. Thresholds of attachment aren't checked against measurements."], "members": [{"member": "e⁻ + Mg(SiH3)Cl → Mg(SiH3) + Cl⁻", "ωB97M-V": 1.32, "PBE0-D3(BJ)": 1.19, "r²SCAN-D4": 1.22, "B2GP-PLYP-D3(BJ)": 1.27, "CCSD(T)": 1.35}, {"member": "e⁻ + Al(SiH3)Cl → Al(SiH3) + Cl⁻", "ωB97M-V": 0.12, "PBE0-D3(BJ)": 0.39, "r²SCAN-D4": 0.56, "B2GP-PLYP-D3(BJ)": 0.29, "CCSD(T)": 0.2}, {"member": "e⁻ + Si(SiH3)Cl → Si(SiH3) + Cl⁻", "ωB97M-V": 0.82, "PBE0-D3(BJ)": 0.76, "r²SCAN-D4": 0.72, "B2GP-PLYP-D3(BJ)": 0.75, "CCSD(T)": 0.74}, {"member": "e⁻ + Se(SiH3)Cl → Se(SiH3) + Cl⁻", "ωB97M-V": -1.06, "PBE0-D3(BJ)": -0.95, "r²SCAN-D4": -1.03, "B2GP-PLYP-D3(BJ)": -1.04, "CCSD(T)": -1.02}, {"member": "e⁻ + Te(SiH3)Cl → Te(SiH3) + Cl⁻", "ωB97M-V": -1.1, "PBE0-D3(BJ)": -0.98, "r²SCAN-D4": -1.07, "B2GP-PLYP-D3(BJ)": -1.06, "CCSD(T)": -1.05}], "agreement": {"margin": 0.05, "all methods": {"on_each_member's_sign": {"agree": 5, "disagree": 0}, "on_each_pair's_order": {"agree": 9, "disagree": 0, "too_close_to_tell": 1}}, "PBE0-D3(BJ) against ωB97M-V": {"on_each_member's_sign": {"agree": 5, "disagree": 0}, "on_each_pair's_order": {"agree": 9, "disagree": 0, "too_close_to_tell": 1}, "mean_difference": 0.062, "mean_absolute_difference_as_percent_of_the_mean_size": 15.6, "mean_absolute_difference_in_changes_between_members_as_percent_of_their_mean_size": 14.6}, "r²SCAN-D4 against ωB97M-V": {"on_each_member's_sign": {"agree": 5, "disagree": 0}, "on_each_pair's_order": {"agree": 9, "disagree": 0, "too_close_to_tell": 1}, "mean_difference": 0.06, "mean_absolute_difference_as_percent_of_the_mean_size": 15.8, "mean_absolute_difference_in_changes_between_members_as_percent_of_their_mean_size": 18.0}, "B2GP-PLYP-D3(BJ) against ωB97M-V": {"on_each_member's_sign": {"agree": 5, "disagree": 0}, "on_each_pair's_order": {"agree": 9, "disagree": 0, "too_close_to_tell": 1}, "mean_difference": 0.022, "mean_absolute_difference_as_percent_of_the_mean_size": 7.9, "mean_absolute_difference_in_changes_between_members_as_percent_of_their_mean_size": 8.5}, "CCSD(T) against ωB97M-V": {"on_each_member's_sign": {"agree": 5, "disagree": 0}, "on_each_pair's_order": {"agree": 9, "disagree": 0, "too_close_to_tell": 1}, "mean_difference": 0.024, "mean_absolute_difference_as_percent_of_the_mean_size": 6.3, "mean_absolute_difference_in_changes_between_members_as_percent_of_their_mean_size": 5.1}}}, {"quantity": "the threshold at 0 K of dissociative ionisation, in eV", "methods_and_checks": ["A threshold is the least energy that an electron has to bring for the parts at rest, with no barrier or resonance calculated, and a negative one means that the step gives out energy. Single points in PySCF, in a triple-zeta basis with diffuse functions (quadruple zeta for CCSD(T)), on ωB97X-D3(BJ) structures, with a shared spin–orbit shift and, unless the value is vertical, zero-point energy. A member may never have been made. Each ion has the lowest form that any start reached. Other isomers weren't searched for, and may lie lower. The check that follows covers only the members that are marked as within it. On 16 measured thresholds of dissociative ionisation (of halomethanes, three hydrides and three carbonyls), ωB97M-V is off by a mean of 0.25 eV (2.1%), which passes the limit of 3% that was set beforehand, as do its trends."], "members": [{"member": "e⁻ + Mg(SiH3)Cl → Mg(SiH3)⁺ + Cl + 2 e⁻", "ωB97M-V": 11.27, "PBE0-D3(BJ)": 11.27, "r²SCAN-D4": 11.41, "B2GP-PLYP-D3(BJ)": 11.21, "CCSD(T)": 11.33}, {"member": "e⁻ + Al(SiH3)Cl → Al(SiH3)⁺ + Cl + 2 e⁻", "ωB97M-V": 11.04, "PBE0-D3(BJ)": 11.21, "r²SCAN-D4": 11.36, "B2GP-PLYP-D3(BJ)": 11.07, "CCSD(T)": 11.18}, {"member": "e⁻ + Si(SiH3)Cl → Si(SiH3)⁺ + Cl + 2 e⁻", "ωB97M-V": 11.89, "PBE0-D3(BJ)": 12.04, "r²SCAN-D4": 12.16, "B2GP-PLYP-D3(BJ)": 11.86, "CCSD(T)": 11.92}, {"member": "e⁻ + Se(SiH3)Cl → Se(SiH3)⁺ + Cl + 2 e⁻", "ωB97M-V": 11.61, "PBE0-D3(BJ)": 11.65, "r²SCAN-D4": 11.66, "B2GP-PLYP-D3(BJ)": 11.51, "CCSD(T)": 11.59}, {"member": "e⁻ + Te(SiH3)Cl → Te(SiH3)⁺ + Cl + 2 e⁻", "ωB97M-V": 11.02, "PBE0-D3(BJ)": 11.05, "r²SCAN-D4": 11.03, "B2GP-PLYP-D3(BJ)": 10.91, "CCSD(T)": 10.97}], "agreement": {"margin": 0.05, "all methods": {"on_each_member's_sign": {"agree": 5, "disagree": 0}, "on_each_pair's_order": {"agree": 8, "disagree": 0, "too_close_to_tell": 2}}, "PBE0-D3(BJ) against ωB97M-V": {"on_each_member's_sign": {"agree": 5, "disagree": 0}, "on_each_pair's_order": {"agree": 9, "disagree": 0, "too_close_to_tell": 1}, "mean_difference": 0.078, "mean_absolute_difference_as_percent_of_the_mean_size": 0.7, "mean_absolute_difference_in_changes_between_members_as_percent_of_their_mean_size": 19.9}, "r²SCAN-D4 against ωB97M-V": {"on_each_member's_sign": {"agree": 5, "disagree": 0}, "on_each_pair's_order": {"agree": 8, "disagree": 0, "too_close_to_tell": 2}, "mean_difference": 0.158, "mean_absolute_difference_as_percent_of_the_mean_size": 1.4, "mean_absolute_difference_in_changes_between_members_as_percent_of_their_mean_size": 36.4}, "B2GP-PLYP-D3(BJ) against ωB97M-V": {"on_each_member's_sign": {"agree": 5, "disagree": 0}, "on_each_pair's_order": {"agree": 9, "disagree": 0, "too_close_to_tell": 1}, "mean_difference": -0.054, "mean_absolute_difference_as_percent_of_the_mean_size": 0.6, "mean_absolute_difference_in_changes_between_members_as_percent_of_their_mean_size": 15.2}, "CCSD(T) against ωB97M-V": {"on_each_member's_sign": {"agree": 5, "disagree": 0}, "on_each_pair's_order": {"agree": 9, "disagree": 0, "too_close_to_tell": 1}, "mean_difference": 0.032, "mean_absolute_difference_as_percent_of_the_mean_size": 0.5, "mean_absolute_difference_in_changes_between_members_as_percent_of_their_mean_size": 19.9}}}, {"quantity": "the threshold at 0 K of dissociative attachment, with the electron on what remains, in eV", "methods_and_checks": ["A threshold is the least energy that an electron has to bring for the parts at rest, with no barrier or resonance calculated, and a negative one means that the step gives out energy. Single points in PySCF, in a triple-zeta basis with diffuse functions (quadruple zeta for CCSD(T)), on ωB97X-D3(BJ) structures, with a shared spin–orbit shift and, unless the value is vertical, zero-point energy. A member may never have been made. Each ion has the lowest form that any start reached. Other isomers weren't searched for, and may lie lower. Thresholds of attachment aren't checked against measurements."], "members": [{"member": "e⁻ + Mg(SiH3)Cl → Mg(SiH3)⁻ + Cl", "ωB97M-V": 3.62, "PBE0-D3(BJ)": 3.52, "r²SCAN-D4": 3.68, "B2GP-PLYP-D3(BJ)": 3.63, "CCSD(T)": 3.56}, {"member": "e⁻ + Al(SiH3)Cl → Al(SiH3)⁻ + Cl", "ωB97M-V": 3.14, "PBE0-D3(BJ)": 3.09, "r²SCAN-D4": 3.19, "B2GP-PLYP-D3(BJ)": 3.18, "CCSD(T)": 3.02}, {"member": "e⁻ + Si(SiH3)Cl → Si(SiH3)⁻ + Cl", "ωB97M-V": 2.75, "PBE0-D3(BJ)": 2.44, "r²SCAN-D4": 2.33, "B2GP-PLYP-D3(BJ)": 2.59, "CCSD(T)": 2.51}, {"member": "e⁻ + Se(SiH3)Cl → Se(SiH3)⁻ + Cl", "ωB97M-V": -0.06, "PBE0-D3(BJ)": -0.03, "r²SCAN-D4": -0.11, "B2GP-PLYP-D3(BJ)": -0.11, "CCSD(T)": -0.16}, {"member": "e⁻ + Te(SiH3)Cl → Te(SiH3)⁻ + Cl", "ωB97M-V": 0.17, "PBE0-D3(BJ)": 0.19, "r²SCAN-D4": 0.14, "B2GP-PLYP-D3(BJ)": 0.15, "CCSD(T)": 0.09}], "agreement": {"margin": 0.05, "all methods": {"on_each_member's_sign": {"agree": 4, "disagree": 0, "too_close_to_tell": 1}, "on_each_pair's_order": {"agree": 10, "disagree": 0}}, "PBE0-D3(BJ) against ωB97M-V": {"on_each_member's_sign": {"agree": 4, "disagree": 0, "too_close_to_tell": 1}, "on_each_pair's_order": {"agree": 10, "disagree": 0}, "mean_difference": -0.082, "mean_absolute_difference_as_percent_of_the_mean_size": 5.2, "mean_absolute_difference_in_changes_between_members_as_percent_of_their_mean_size": 7.7}, "r²SCAN-D4 against ωB97M-V": {"on_each_member's_sign": {"agree": 5, "disagree": 0}, "on_each_pair's_order": {"agree": 10, "disagree": 0}, "mean_difference": -0.078, "mean_absolute_difference_as_percent_of_the_mean_size": 6.3, "mean_absolute_difference_in_changes_between_members_as_percent_of_their_mean_size": 10.3}, "B2GP-PLYP-D3(BJ) against ωB97M-V": {"on_each_member's_sign": {"agree": 5, "disagree": 0}, "on_each_pair's_order": {"agree": 10, "disagree": 0}, "mean_difference": -0.036, "mean_absolute_difference_as_percent_of_the_mean_size": 2.9, "mean_absolute_difference_in_changes_between_members_as_percent_of_their_mean_size": 4.5}, "CCSD(T) against ωB97M-V": {"on_each_member's_sign": {"agree": 5, "disagree": 0}, "on_each_pair's_order": {"agree": 10, "disagree": 0}, "mean_difference": -0.12, "mean_absolute_difference_as_percent_of_the_mean_size": 6.2, "mean_absolute_difference_in_changes_between_members_as_percent_of_their_mean_size": 3.9}}}]}